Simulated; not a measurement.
{"formula": "MgCu2Zn9", "space_group": "P6/mmm", "property": "relaxed structure and formation energy", "method": {"name": "r²SCAN", "program": "dft", "known_error": "On alloys and other crystals with few anions or none in our tests, it missed measured formation enthalpies by 0.05 eV per atom and volumes by 1.5% on average. Its competing phases and elements may have used any of our builds. Put on one zero, their energies agreed within 0.13 meV per atom in nine of ten, but about one magnetic run in fifty ended in another state."}, "notes": ["A learned potential took the relaxation's first steps, and DFT finished it. No distortion of lower symmetry was looked for, except any that an order of spins or orbitals brings, so the crystal may be unstable against one.", "The hull is built from a list of measured and predicted phases of these elements, in the same method. Most of those were relaxed by a learned potential and then loosely by DFT, which in a few left the potential's cell as it was.", "In our tests the cohesive energies of 22 transition metals missed by 0.4 eV per atom on average, and a compound carries its elements' errors in proportion.", "The states at the Fermi level are averaged over about 0.1 eV.", "A label such as Zn1 counts that element's sites, in the structure's order.", "The formation energy is relative to hcp Mg, fcc Cu and hcp Zn.", "Our list of phases has no other structure of this formula, so none was compared."], "values": {"formation_energy_eV_per_atom": -0.048, "energy_above_hull_meV_per_atom": 55, "cohesive_energy_eV_per_atom": 1.94, "band_gap_eV": 0.0, "states_at_fermi_level_per_eV_per_atom": 0.23, "unenhanced_sommerfeld_coefficient_mJ_per_K2_per_mol_of_atoms": 0.54, "density_g_per_cm3": 7.16, "volume_Å3_per_atom": 14.3, "magnetic_order": "none", "dimensions_of_bonding": 3, "is_polar": false, "nearest_neighbours_Å": {"Cu–Zn": 2.41, "Mg–Mg": 2.83}, "neighbours": {"Mg": "2 Mg at 2.83 Å and 12 Zn at 2.99 Å", "Cu": "9 Zn (3 at 2.41 and 6 at 2.62 Å) and 2 Cu at 2.83 Å", "Zn1": "2 Cu at 2.41 Å (180° apart) and 10 Zn (8 at 2.71 and 2 at 2.83 Å) [cuboctahedron]", "Zn2": "2 Cu at 2.62 Å, 8 Zn (2 at 2.63, 4 at 2.71 and 2 at 2.83 Å) and 2 Mg at 2.99 Å [anticuboctahedron]"}, "lowest_mixture_of_other_formulas": [{"formula": "Cu17Zn35", "space_group": "P1", "share_of_atoms": 0.51, "formation_energy_eV_per_atom": -0.115, "structure_is_from": "the Materials Project"}, {"formula": "Mg2Zn11", "space_group": "Pm-3", "share_of_atoms": 0.446, "formation_energy_eV_per_atom": -0.084, "structure_is_from": "the Materials Project"}, {"formula": "MgZn2", "space_group": "P6_3/mmc", "share_of_atoms": 0.044, "formation_energy_eV_per_atom": -0.165, "structure_is_from": "the Materials Project"}], "energy_above_that_mixture_meV_per_atom": 55}, "structure": {"cell": {"a": 8.36, "c": 2.835}, "sites": [["Mg", "1a", 0, 0, 0], ["Cu", "2c", "1/3", "2/3", 0], ["Zn", "3f", 0.5, 0, 0], ["Zn", "6m", 0.1816, 0.3632, 0.5]], "relaxed_in": "r²SCAN", "before_relaxation": {"source": "a calculated one from the Alexandria database", "space_group": "P6/mmm", "cell": {"a": 8.439, "c": 2.948}, "sites": [["Mg", "1a", 0, 0, 0], ["Cu", "2c", "1/3", "2/3", 0], ["Zn", "3f", 0.5, 0, 0], ["Zn", "6m", 0.1827, 0.3654, 0.5]]}}, "notes_on_the_results": {"notes": ["No lower state came from starting with parallel spins."]}, "run_times": {"relaxation_and_ground_state": ["The learned potential PET-MAD, first guess at the structure, which DFT may not use (12 atoms): 16 s on 4 vCPUs (AMD EPYC).", "r²SCAN single point, 5 runs (12 atoms): from 12 s (325 k-points, light settings) to 21 s (648 k-points) on 4 vCPUs (AMD EPYC), summing to 78 s.", "r²SCAN relaxation, 2 runs (12 atoms): 10 s (325 k-points, 6 steps) and 13 s (648 k-points, 5 steps) on 16 vCPUs (AMD EPYC).", "r²SCAN single point with band energies (12 atoms, 350 k-points, bands at 138 k-points): 12 s on 16 vCPUs (AMD EPYC).", "Together these used 16 vCPU-minutes."]}}